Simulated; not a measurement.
{"formula": "BaPtGe", "space_group": "P2_13", "property": "electron–phonon coupling and superconductivity", "method": {"name": "Harmonic phonons and their coupling to the electrons by linear response in r²SCAN, without spin–orbit coupling, and then the isotropic Eliashberg equations, with an assumed μ* of 0.13, the conventional value (arXiv:cond-mat/9604124), which we take at the phonons' root mean square energy", "program": "dft", "known_error": "In our tests on 39 superconductors it gave 0.3 to 5.5 times the measured transition temperature, and typically 1.3 times, on 20 its λ was typically 1.5 times the value inferred from experiment, and a few metals that hardly superconduct, or don't, got transitions of up to 12 K."}, "notes": ["The mesh of phonons stands for a supercell 12 Å wide. The electrons' smearing of 0.4 eV, with which the phonons were calculated, can hide a weak charge-density wave. For the sums over the Fermi surface, the phonons and their coupling were interpolated onto a much denser mesh.", "With an eighth of the points on the mesh for the Fermi surface, λ comes out within 1%. The full mesh's density of states is within 3% of the converged one. The phonons' own mesh wasn't refined. At q = (0.5, 0, 0) and q = (0.5, 0.5, 0.5) in the reciprocal axes of the cell that is given, where a distortion would double the primitive cell, the phonons are merely interpolated, so an instability there could be missed.", "Spin–orbit coupling is left out, which may matter with Pt.", "A transition temperature of zero means that none was found down to 0.1 K."], "values": {"electron_phonon_coupling_lambda": 0.19, "lambda_by_the_element_that_moves": {"Ba": 0.05, "Pt": 0.07, "Ge": 0.07}, "three_lowest_branches_share_of_lambda_percent": 15, "most_strongly_coupled_share_of_the_zone_that_gives_half_of_lambda_percent": 41, "superconducting_temperature_K": 0.0, "superconducting_temperature_at_other_mu_star_K": {"0.10": 0, "0.16": 0}, "superconducting_temperature_anisotropic_K": 0.0, "sommerfeld_coefficient_with_phonon_enhancement_mJ_per_K2_per_mol_of_formula_units": 1.7, "states_of_both_spins_at_fermi_level_per_eV_per_atom": 0.21, "plasma_energy_eV": 2.4, "root_mean_square_fermi_speed_1e6_m_per_s": 0.54, "coupling_weighted_logarithmic_mean_phonon_energy_meV": 11, "coupling_weighted_root_mean_square_phonon_energy_meV": 15, "lambda_times_mean_square_phonon_energy_meV2": 42, "phonon_energy_below_which_half_of_lambda_lies_meV": 12, "highest_phonon_energy_meV": 29}, "structure": {"cell": {"a": 6.79}, "sites": [["Ba", "4a", 0.1123, 0.1123, 0.1123], ["Pt", "4a", 0.8411, 0.8411, 0.8411], ["Ge", "4a", 0.4072, 0.4072, 0.4072]], "relaxed_in": "r²SCAN", "starting_structure": "a measured one from the Crystallography Open Database"}, "ground_state": {"method": "r²SCAN", "program": "dft", "energy_above_hull_meV_per_atom": 0, "magnetic_order": "none"}, "run_times": {"this_property": ["r²SCAN single point, 2 runs (12 atoms): 7 s (32 k-points) and 19 s (250 k-points) on 4 vCPUs (AMD EPYC).", "r²SCAN relaxation (12 atoms, 128 k-points, 3 steps): 9 s on 16 vCPUs (AMD EPYC).", "r²SCAN DFPT electron–phonon coupling with its ground state, Boltzmann resistivity and Eliashberg equations (12 atoms, 108 k-points, 4-point q-mesh, 2,048-point fine k- and q-mesh): 36 min on 60 vCPUs (Intel Xeon).", "Together these used 36 vCPU-hours."]}}